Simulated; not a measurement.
{"formula": "C11H8BrN3O", "space_group": "P-1", "property": "relaxed structure and formation energy", "method": {"name": "r²SCAN+rVV10", "program": "dft", "known_error": "On molecular and organic crystals with hydrogen in our tests, none with a Hubbard U, it put 14 formation energies 0.1 eV per atom below their measured enthalpies, and made volumes 5% too small, on average. Its competing phases and elements may have used any of our builds. Put on one zero, their energies agreed within 0.13 meV per atom in nine of ten, but about one magnetic run in fifty ended in another state."}, "notes": ["The hull is built from a list of measured and predicted phases of these elements, in the same method. Most of those were relaxed by a learned potential and then loosely by DFT, which in a few left the potential's cell as it was.", "The formation energy leaves out zero-point energy, which matters with so much hydrogen, and in our tests those of compounds rich in N–H bonds lay 0.06 to 0.19 eV per atom below their measured enthalpies.", "The cohesive energy is relative to free atoms, and not to free molecules.", "An organic compound can lie far above the hull and still keep, since its bonds change only over high barriers.", "The groups are judged by their atoms' distances, and leave out bonds to metals.", "A label such as C1 counts that element's sites, in the structure's order.", "The formation energy is relative to graphite, H₂ molecules, O₂ molecules, N₂ molecules and solid Br₂.", "Our list of phases has no other structure of this formula, so none was compared.", "In a crystal of molecules, the gap in r²SCAN+rVV10 was typically 35 to 45% narrower than by G₀W₀ in our tests."], "structure": {"cell": {"a": 5.802, "b": 7.176, "c": 13.268, "alpha": 101.83, "beta": 96.92, "gamma": 110.95}, "sites": [["C", "2i", 0.0274, 0.297, 0.1391], ["C", "2i", 0.0542, 0.8106, 0.2954], ["C", "2i", 0.0674, 0.2552, 0.5435], ["C", "2i", 0.1203, 0.8072, 0.3991], ["C", "2i", 0.1893, 0.7469, 0.7306], ["C", "2i", 0.1919, 0.7313, 0.929], ["C", "2i", 0.2022, 0.7598, 0.6202], ["C", "2i", 0.1973, 0.2486, 0.7508], ["C", "2i", 0.3197, 0.3119, 0.591], ["C", "2i", 0.385, 0.3088, 0.6943], ["C", "2i", 0.4081, 0.7727, 0.7985], ["H", "2i", 0.1625, 0.2798, 0.4002], ["H", "2i", 0.2035, 0.3251, 0.1123], ["H", "2i", 0.201, 0.8626, 0.2521], ["H", "2i", 0.1908, 0.7261, 1.0101], ["H", "2i", 0.3166, 0.858, 0.4356], ["H", "2i", 0.4648, 0.3553, 0.546], ["H", "2i", 0.4188, 0.6451, 0.2699], ["H", "2i", 0.4182, 0.2025, 0.2297], ["O", "2i", 0.3999, 0.7857, 0.5892], ["N", "2i", 0.0176, 0.2602, 0.4385], ["N", "2i", 0.0292, 0.2889, 0.2386], ["N", "2i", 0.41, 0.7655, 0.8981], ["Br", "2i", 0.2926, 0.2462, 0.8925]], "relaxed_in": "r²SCAN+rVV10", "before_relaxation": {"source": "a measured one from the Crystallography Open Database", "space_group": "P-1", "cell": {"a": 5.857, "b": 7.377, "c": 13.367, "alpha": 101.59, "beta": 96.75, "gamma": 110.55}, "sites": [["C", "2i", 0.0206, 0.2849, 0.1383], ["C", "2i", 0.0471, 0.8074, 0.2965], ["C", "2i", 0.0694, 0.2555, 0.543], ["C", "2i", 0.1145, 0.8069, 0.3995], ["C", "2i", 0.1894, 0.7532, 0.7309], ["C", "2i", 0.1956, 0.741, 0.9278], ["C", "2i", 0.1998, 0.7633, 0.6197], ["C", "2i", 0.2012, 0.2536, 0.7492], ["C", "2i", 0.3195, 0.3148, 0.5901], ["C", "2i", 0.3849, 0.3142, 0.6927], ["C", "2i", 0.406, 0.7774, 0.7971], ["H", "2i", 0.1435, 0.2733, 0.4051], ["H", "2i", 0.1695, 0.3079, 0.1122], ["H", "2i", 0.1718, 0.8498, 0.2572], ["H", "2i", 0.1903, 0.7367, 0.9981], ["H", "2i", 0.2851, 0.8488, 0.4307], ["H", "2i", 0.4454, 0.3558, 0.5512], ["H", "2i", 0.4449, 0.6449, 0.2756], ["H", "2i", 0.4457, 0.2016, 0.2293], ["O", "2i", 0.3931, 0.7875, 0.5886], ["N", "2i", 0.0184, 0.2571, 0.4376], ["N", "2i", 0.0256, 0.2787, 0.2376], ["N", "2i", 0.4111, 0.7719, 0.8964], ["Br", "2i", 0.2959, 0.2528, 0.8899]]}}, "values": {"formation_energy_eV_per_atom": -0.055, "energy_above_hull_meV_per_atom": 286, "cohesive_energy_eV_per_atom": 5.15, "band_gap_eV": 2.33, "gap_is_direct": false, "least_direct_gap_eV": 2.39, "density_g_per_cm3": 1.87, "volume_Å3_per_atom": 10.28, "magnetic_order": "none", "covalent_groups_of_non_metals_per_formula_unit": {"C11H8BrN3O": 1}, "dimensions_of_bonding": 0, "is_polar": false, "nearest_neighbours_Å": {"H–N": 1.02, "C–H": 1.08, "C–O": 1.23, "C–N": 1.33, "C–C": 1.38, "C–Br": 1.9}, "neighbours": {"C1, C6 and C11": "1 H at 1.08 to 1.09 Å, 1 N at 1.33 Å and 1 C at 1.39 to 1.40 Å (N–C–C 122°)", "C2, C4, C9 and C10": "1 H at 1.08 Å and 2 C at 1.38 to 1.40 Å (C–C–C 119 to 121°)", "C3 and C5": "2 C at 1.40 to 1.50 Å and 1 N at 1.33 to 1.40 Å", "C7": "1 O at 1.23 Å, 1 N at 1.36 Å and 1 C at 1.50 Å", "C8": "2 C at 1.39 Å (121° apart) and 1 Br at 1.90 Å", "H1": "1 N at 1.02 Å, facing 1 O at 2.74 Å (N–H···O 139°, beyond van der Waals contact), with 1 N to the side at 2.21 Å (N–H···N 108°)", "H2, H3, H4, H5, H6, H7 and H8": "1 C at 1.08 to 1.09 Å", "O": "1 C at 1.23 Å", "N1": "1 H at 1.02 Å and 2 C at 1.36 and 1.40 Å (C–N–C 128°)", "N2 and N3": "2 C at 1.33 Å (116 to 117° apart)", "Br": "1 C at 1.90 Å"}, "lowest_mixture_of_other_formulas": [{"formula": "C", "share_of_atoms": 0.417}, {"formula": "NH4Br", "space_group": "P-43m", "share_of_atoms": 0.25, "formation_energy_eV_per_atom": -0.6, "structure_is_from": "the Materials Project"}, {"formula": "NH4CH2O2N", "space_group": "Ibam", "share_of_atoms": 0.229, "formation_energy_eV_per_atom": -0.731, "structure_is_from": "the Materials Project"}, {"formula": "C3H6N6", "space_group": "P2_1/c", "share_of_atoms": 0.104, "formation_energy_eV_per_atom": -0.23}], "energy_above_that_mixture_meV_per_atom": 286}, "measured": ["Measured at 173 K: a = 5.857 Å, b = 7.377 Å, c = 13.367 Å, α = 101.59°, β = 96.75° and γ = 110.55° (Khavasi and Tehrani, CrystEngComm, 2013; COD 7210749). The relaxed volume is 4.8% smaller. In the measured cell, the relaxed fractional coordinates put every atom but H within 0.09 Å of its measured place, and every H within 0.20 Å. A measured place of H is often rough, above all where it was found with X-rays, which hardly see H and put it too near the atom that it is bonded to.", "Measured: volume 10.80 Å³/atom (173 K, diffraction)."], "notes_on_the_results": {"notes": ["DFT reaches this structure both by itself and after a learned potential has taken the relaxation's first steps. No distortion of lower symmetry was looked for, except any that an order of spins or orbitals brings, so the crystal may be unstable against one.", "The strongest bonds, judged by their lengths, form separate C₁₁H₈ON₃Br groups, and the shortest contact between those is H–O at 2.24 Å. Between atoms other than H it is N–Br at 3.12 Å.", "No moments survive from a start with parallel spins.", "The band gap is indirect, from the zone-boundary point k = (0, 0.5, −0.5) to the zone-boundary point k = (0, 0.5, 0). At their nearest, the two edges' k-points lie 0.25 Å⁻¹ apart. The least direct gap lies at a point near k = (0.13, −0.48, 0.2). Here k is in the reciprocal axes of the conventional cell."]}, "run_times": {"relaxation_and_ground_state": ["The learned potential PET-MAD, first guess at the structure, which DFT may not use (48 atoms): 36 s on 4 vCPUs (AMD EPYC).", "r²SCAN+rVV10 single point, 2 runs (48 atoms, 24 k-points, spin-polarised): 12 to 14 s each on 16 vCPUs (AMD EPYC).", "r²SCAN+rVV10 relaxation, 5 runs (48 atoms): from 10 s (24 k-points, 2 steps) to 32 s (24 k-points, 14 steps) on 16 vCPUs (AMD EPYC), summing to 1.7 min.", "r²SCAN+rVV10 single point with band energies, 3 runs (48 atoms, 24 k-points): from 12 s (bands at 30 k-points) to 22 s (bands at 88 k-points) on 16 vCPUs (AMD EPYC), summing to 49 s.", "Together these used 50 vCPU-minutes."]}}